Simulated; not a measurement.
{"formula": "CaCuScTeS2", "space_group": "Cmcm", "property": "elastic stiffness", "method": {"name": "r²SCAN, from the stresses under strains of about 1% with the atoms relaxed, at 0 K", "program": "dft", "known_error": "In our tests of r²SCAN on semiconductors and insulators without moments, the bulk modulus was typically 6% from the measured one (167 crystals), and the shear modulus 4%, mostly too high (57). The strained cells have tetrahedra with Blöchl's correction."}, "notes": ["The constants are the independent ones, in Voigt's notation, with x along a and y in the plane of a and b.", "The values leave out spin–orbit coupling.", "The remaining notes are on the crystal's structure and ground state.", "r²SCAN puts Cu's and Ag's filled d levels too high, so such a compound's gap is typically 0.6 to 1.1 eV too narrow, and can close."], "structure": {"cell": {"a": 3.835, "b": 13.493, "c": 10.493}, "sites": [["Ca", "4c", 0, 0.2046, 0.25], ["Cu", "4c", 0, 0.5184, 0.25], ["Sc", "4a", 0, 0, 0], ["Te", "4c", 0, 0.892, 0.25], ["S", "8f", 0, 0.3813, 0.5752]], "relaxed_in": "r²SCAN", "starting_structure": "a calculated one from the Open Quantum Materials Database"}, "values": {"bulk_modulus_GPa": null, "shear_modulus_GPa": null, "young_modulus_GPa": null, "poisson_ratio": null, "elastically_stable": false, "elastic_constants_GPa": {"C11": 146, "C12": 31.1, "C13": 14.2, "C22": 75.7, "C23": 20.5, "C33": 94.9, "C44": -3.9, "C55": 30.2, "C66": 31.2}, "density_g_per_cm3": 4.16}, "ground_state": {"method": "r²SCAN", "program": "dft", "energy_above_hull_meV_per_atom": 92, "magnetic_order": "none"}, "notes_on_the_results": {"notes": ["The crystal is mechanically unstable, and has no moduli: the strain ε₄ lowers its energy."]}, "run_times": {"this_property": ["r²SCAN relaxation in a fixed cell for the elastic constants, 7 runs (12 atoms, 2,268 k-points): from 63 s (1 step) to 3.1 min (5 steps) on 16 vCPUs (Intel Xeon), summing to 16 min.", "r²SCAN single point for the elastic constants (12 atoms, 2,268 k-points): 53 s on 16 vCPUs (Intel Xeon).", "Together these used 4.5 vCPU-hours."]}}